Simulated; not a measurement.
{"formula": "Ni3Sn", "space_group": "P6_3/mmc", "property": "lattice thermal conductivity", "of": {"temperature_K": 600}, "method": {"name": "the phonons' Boltzmann equation with three-phonon, four-phonon and isotope scattering but none by electrons, and wave-like tunnelling between branches, on forces from r²SCAN", "program": "The DFT code, phono3py 4.13 and FourPhonon 1.3, with our own scripts for the force constants", "known_error": "In our test on six metals, against the lattice's part in published calculations that have the electrons' scattering, three came within 15% and three were about 2 to 4 times too high, and four carbides and nitrides that we checked for their high values were 4 to 9 times too high."}, "notes": ["The conductivity is a mean over directions, for the perfect lattice as it is at 0 K, whether or not that survives to this temperature.", "The force constants were fitted to the forces in 78 randomly displaced supercells, without the long-range forces of Born charges, which need a gap.", "In r²SCAN the crystal has no gap, or one of under 0.1 eV. Heat that electrons carry, which is most of a good metal's, is left out, and so is their scattering of phonons. In our test, InAs, InSb and black phosphorus, whose calculated gaps are under 0.1 eV, came within 13% of their measured conductivities. Cu, TiC and θ-TaN came within 15% of the lattice's part in published calculations that have that scattering, but W was 4 times as high. Al was about 2 to 3.5 times as high as published even without it. TiN, HfN, TaC and NbC, which were checked for their high values, were 4 to 9 times as high as published lattice parts.", "The strongest bonds set the cubic forces' share, which says little of a loosely held atom.", "The carriers' medians are weighted by the heat that each mode carries, and that of the free path needn't be the product of the other two. These medians follow whichever modes still carry the heat, so more scattering can raise them.", "Branches are counted from the lowest at each wavevector.", "The phonons' mesh has 1,573 wavevectors, and a listed mode's share of the heat is that of all its equivalent wavevectors together. The modes nearest Γ also stand for the longer waves that the mesh misses, so their shares, and those of the lowest frequencies, depend on the mesh. The four-phonon rates are sampled at random, so the lifetime and share of a mode that is scattered mostly that way can be far off.", "Tunnelling between branches is in the conductivity, and is left out of the shares of the heat and of the medians. Tunnelling isn't calculated again for any figure in grains, with one isotope or without four-phonon scattering.", "The grains' walls are taken to scatter every phonon.", "The heat capacity and the diffusivity too are the vibrations' alone.", "The supercells' electrons are smeared by 0.2 eV, which weakens any anomaly that comes from the Fermi surface.", "Wavevectors q are in the reciprocal axes of the conventional cell.", "The values leave out spin–orbit coupling."], "structure": {"cell": {"a": 5.245, "c": 4.207}, "sites": [["Ni", "6h", 0.8406, 0.6812, 0.25], ["Sn", "2c", "1/3", "2/3", 0.25]], "relaxed_in": "r²SCAN", "starting_structure": "a measured one from the Crystallography Open Database"}, "values": {"conductivity_W_per_m_K": 3.3, "conductivity_by_axis_W_per_m_K": {"a": 3.0, "b": 3.0, "c": 3.9}, "isotopically_pure_conductivity_W_per_m_K": 3.3, "conductivity_in_100_nm_grains_W_per_m_K": 2.8, "lattice_thermal_diffusivity_mm2_per_s": 1.0, "isochoric_heat_capacity_MJ_per_m3_K": 3.25, "heat_carriers": {"median_free_path_nm": 5.6, "median_speed_km_per_s": 2.5, "median_lifetime_ps": 2.0, "percent_of_heat_capacity_that_carries_half_the_heat": 2.2}, "frequency_below_which_heat_is_carried_cm-1": {"50%": 86, "90%": 196}, "percent_of_heat_by_frequency_cm-1": {"0 to 25": 7, "25 to 50": 23, "50 to 75": 15, "75 to 100": 14, "100 to 125": 9, "125 to 150": 7, "150 to 175": 8, "175 to 200": 9, "200 to 225": 6, "over 225": 3}, "percent_of_heat_by_branch": {"1": 16, "2": 18, "3": 26, "4": 3, "5": 3, "6": 2, "7 to 24": 30}, "modes_that_carry_the_most_heat": [{"branch": 3, "at": "q = (1/11, 0, 1/13)", "equivalent_wavevectors": 12, "frequency_cm-1": 48, "speed_km_per_s": 5.2, "lifetime_ps": 11, "percent_of_heat": 4.9}, {"branch": 3, "at": "q = (1/11, 0, 0)", "equivalent_wavevectors": 6, "frequency_cm-1": 36, "speed_km_per_s": 5.4, "lifetime_ps": 15, "percent_of_heat": 4.2}, {"branch": 3, "at": "q = (0, 0, 1/13)", "equivalent_wavevectors": 2, "frequency_cm-1": 35, "speed_km_per_s": 5.7, "lifetime_ps": 28, "percent_of_heat": 2.9}, {"branch": 2, "at": "q = (1/11, 0, 1/13)", "equivalent_wavevectors": 12, "frequency_cm-1": 27, "speed_km_per_s": 3.0, "lifetime_ps": 17, "percent_of_heat": 2.4}, {"branch": 2, "at": "q = (1/11, 0, 0)", "equivalent_wavevectors": 6, "frequency_cm-1": 19, "speed_km_per_s": 2.8, "lifetime_ps": 28, "percent_of_heat": 2.1}, {"branch": 3, "at": "q = (1/11, 1/11, 1/13)", "equivalent_wavevectors": 12, "frequency_cm-1": 68, "speed_km_per_s": 5.0, "lifetime_ps": 5.4, "percent_of_heat": 1.8}, {"branch": 1, "at": "q = (1/11, 0, 1/13)", "equivalent_wavevectors": 12, "frequency_cm-1": 24, "speed_km_per_s": 2.6, "lifetime_ps": 15, "percent_of_heat": 1.7}, {"branch": 1, "at": "q = (1/11, 0, 0)", "equivalent_wavevectors": 6, "frequency_cm-1": 16, "speed_km_per_s": 2.4, "lifetime_ps": 26, "percent_of_heat": 1.5}], "heat_capacity_weighted_anharmonic_linewidth_percent_of_frequency": 3.3, "cubic_forces_at_classical_thermal_displacements_percent_of_harmonic": 24, "four_phonon_percent_of_heat_carrying_phonons_scattering": 16, "tunnelling_percent_of_conductivity": 11}, "ground_state": {"method": "r²SCAN", "program": "dft", "energy_above_hull_meV_per_atom": 8, "magnetic_order": "none"}, "notes_on_the_results": {"notes": ["The conductivity would be 20% higher without four-phonon scattering, and 2% lower in the relaxation-time approximation.", "Our own correction for the longest sound waves, which phono3py's mesh samples poorly, gives 8% of the conductivity.", "A separate calculation of its harmonic spectrum, by frozen waves, found no imaginary mode at its own wavevectors."]}, "run_times": {"this_property": ["Drawing of randomly displaced supercells: 1 s on 4 vCPUs (AMD EPYC).", "r²SCAN single point, 82 runs: from 15 s (24 atoms, 60 k-points) to 66 s (40 atoms, 80 k-points) on 16 vCPUs, summing to 44 min.", "phono3py and FourPhonon, phonon Boltzmann transport with three-phonon scattering and randomly sampled four-phonon processes, after a fit of force constants to given forces (8 atoms, 1,573 three-phonon q-points): 2.5 min on 16 vCPUs (AMD EPYC).", "Together these used 12 vCPU-hours."]}}